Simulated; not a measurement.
{"formula": "Sr8GaAl2", "space_group": "C2/m", "property": "magnetic ground state among collinear orders", "method": {"name": "r²SCAN", "program": "dft", "known_error": "On metals with no moment on V to Ni or in an f shell in our tests, it told rightly whether a magnet has a net moment or is an antiferromagnet in 4 of 7, gave moments to 7 of 18 that have no magnetic order, and made weak magnets' moments several times too large. Its competing phases and elements may have used any of our builds. Put on one zero, their energies agreed within 0.13 meV per atom in nine of ten, but about one magnetic run in fifty ended in another state."}, "notes": ["The moments are spins alone, and a site's is that within a sphere whose radius is about 0.4 of its atom's shortest bond.", "A label such as Sr1 counts that element's sites, in the structure's order.", "The polarisation is averaged over about 0.1 eV."], "caution": "Some of these results are doubtful; see the notes after them.", "values": {"magnetic_order": "ferromagnetic", "kind_of_order_is_decided_in_this_method": false, "net_moment_μB_per_formula_unit": 0.98, "magnetisation_T": 0.026, "site_moments_μB": {"Sr1": 0.06, "Sr3": 0.04, "Sr4": 0.04, "Ga": -0.2, "Al": -0.06}, "spin_polarisation_at_fermi_level_percent": 91, "list_of_orders": [{"order": "parallel spins", "energy_meV_per_magnetic_atom": 0}, {"order": "spins opposed in none of the Ga–Ga pairs at 5.73 Å, none at 7.93 Å and all at 10.51 Å", "energy_meV_per_magnetic_atom": 3.7}, {"order": "spins opposed in none of the Ga–Ga pairs at 5.73 Å, all at 7.93 Å and none at 10.51 Å", "energy_meV_per_magnetic_atom": 29}, {"order": "spins opposed in none of the Ga–Ga pairs at 5.73 Å, all at 7.93 Å and all at 10.51 Å", "energy_meV_per_magnetic_atom": 39}]}, "structure": {"cell": {"a": 20.214, "b": 5.733, "c": 7.932, "beta": 109.2}, "sites": [["Sr", "4i", 0.0965, 0, 0.4373], ["Sr", "4i", 0.1637, 0, 0.958], ["Sr", "4i", 0.2939, 0, 0.6937], ["Sr", "4i", 0.472, 0, 0.2064], ["Ga", "2a", 0, 0, 0], ["Al", "4i", 0.3191, 0, 0.3002]], "relaxed_in": "r²SCAN", "starting_structure": "a calculated one from the Alexandria database"}, "ground_state": {"method": "r²SCAN", "program": "dft", "energy_above_hull_meV_per_atom": 23}, "notes_on_the_results": {"notes": ["By their coarse meshes of k-points, the list's energies can be several meV off.", "The magnetic order is undecided, since the lowest states are too close to rank with confidence. One of them has opposed spins and no net moment, and the values are for another. DFT often gives a metal weak moments that the real one lacks, so this one's may not be real.", "This is the lowest state found from eight collinear starts. The list's distances and energies, per Ga, are from rougher runs with fewer k-points, on the structure relaxed from parallel spins. With the two compared states relaxed and with the full k-points, the best other state lies 1.4 meV per Ga higher. Most of the moment lies outside the spheres of the atoms that count as magnetic, so these energies aren't couplings between those atoms' spins. The list leaves out further states, from +41 up.", "The minority spin has a gap of 0.15 eV, with the Fermi level within 0.05 eV of its upper edge."]}}